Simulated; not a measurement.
{"formula": "Zn2InGaCl6", "space_group": "C2/c", "property": "electric field gradients and quadrupole couplings", "method": {"name": "r²SCAN+rVV10", "program": "dft", "known_error": "In our tests on 74 crystals, 83 quadrupole couplings of various elements lay typically 10% from the measured ones, and within 25% four times in five, though small ones can be far off."}, "notes": ["The gradients are for atoms at rest. Vzz is the tensor's principal value of largest size. A coupling is the size of eQVzz/h, for the isotope's tabulated quadrupole moment Q (Stone, IAEA, INDC(NDS)-0833, 2021). A site's number counts its element's sites in the structure's order.", "Spin–orbit coupling is left out, which can move the gradients at and beside In. In our tests it moved some heavy elements' by next to nothing, and Bi's in Bi₂Se₃ by over half.", "The remaining notes are on the crystal's structure and ground state.", "The gap of a halide in r²SCAN+rVV10 is typically 25 to 35% too narrow, by our tests."], "caution": "The crystal's structure or ground state is in some doubt; see the notes after the results.", "structure": {"cell": {"a": 14.514, "b": 11.815, "c": 5.777, "beta": 91.27}, "sites": [["Zn", "8f", 0.252, 0.0914, 0.1453], ["In", "4e", 0, 0.3738, 0.25], ["Ga", "4e", 0, 0.8737, 0.25], ["Cl", "8f", 0.1109, 0.3387, 0.7441], ["Cl", "8f", 0.1092, 0.1392, 0.2371], ["Cl", "8f", 0.2595, 0.0983, 0.7461]], "relaxed_in": "r²SCAN+rVV10", "starting_structure": "a calculated one from the Alexandria database"}, "values": {"sites": {"Zn": {"Vzz_1e21_V_per_m2": -4.87, "asymmetry": 0.1, "isotope": "67Zn", "quadrupole_coupling_size_MHz": 14.4, "highest_NQR_line_MHz": 4.3}, "In": {"Vzz_1e21_V_per_m2": -0.43, "asymmetry": 0.49, "isotope": "115In", "quadrupole_coupling_size_MHz": 8.09, "highest_NQR_line_MHz": 1.32}, "Ga": {"Vzz_1e21_V_per_m2": 1.22, "asymmetry": 0.34, "isotope": "69Ga", "quadrupole_coupling_size_MHz": 5.04, "highest_NQR_line_MHz": 2.57}, "Cl1": {"Vzz_1e21_V_per_m2": 11.7, "asymmetry": 0.14, "Vzz_axis": "towards a neighbouring Zn", "isotope": "35Cl", "quadrupole_coupling_size_MHz": 23.0, "highest_NQR_line_MHz": 11.6}, "Cl2": {"Vzz_1e21_V_per_m2": 10.8, "asymmetry": 0.07, "Vzz_axis": "towards a neighbouring Zn", "isotope": "35Cl", "quadrupole_coupling_size_MHz": 21.3, "highest_NQR_line_MHz": 10.7}, "Cl3": {"Vzz_1e21_V_per_m2": -9.45, "asymmetry": 0.72, "Vzz_axis": "at 89° to its shortest bond (to Zn)", "isotope": "35Cl", "quadrupole_coupling_size_MHz": 18.7, "highest_NQR_line_MHz": 10.1}}}, "ground_state": {"method": "r²SCAN+rVV10", "program": "dft", "energy_above_hull_meV_per_atom": 70, "magnetic_order": "none"}, "notes_on_the_results": {"notes": ["By Löwdin's projections, Cl1's p orbital along the axis of Vzz holds 1.76 electrons, and the two across it 1.90 each on average; Cl2's p orbital along the axis of Vzz holds 1.76 electrons, and the two across it 1.89 each on average; Cl3's p orbital along the axis of Vzz holds 1.93 electrons, and the two across it 1.85 each on average. These counts move charge from anions to cations, so they compare only between sites with like neighbours, and to about 0.03 electron. In our tests an imbalance of under 0.2 electron followed the gradient poorly.", "The remaining notes are on the crystal's structure and ground state.", "The crystal's relaxation moved far from the starting structure."]}, "run_times": {"this_property": ["r²SCAN+rVV10 single point with electric field gradients (20 atoms, 80 k-points): 20 s on 16 vCPUs (Intel Xeon).", "r²SCAN+rVV10 single point (20 atoms, 80 k-points): 18 s on 16 vCPUs (Intel Xeon).", "Together these used 10 vCPU-minutes."]}}